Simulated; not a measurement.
{"formula": "MnAl6", "space_group": "Cmcm", "property": "Raman spectrum", "method": {"name": "harmonic modes at Γ, from force constants by displacements in r²SCAN", "program": "The DFT code, with our own scripts for the modes and their symmetries", "known_error": "In our tests on 8 metals, half of 23 measured Raman lines were met within 2.1%, but three were 13 to 15% off."}, "notes": ["The lines' areas aren't calculated.", "Scattering by magnons is left out.", "The k-points can move a metal's low modes far: in our tests a denser mesh raised one by half in one metal, and made a large imaginary one real in another.", "The remaining notes are on the crystal's structure and ground state.", "r²SCAN can give a metal moments that are too large, or that the real one lacks, and can choose the wrong order."], "caution": "Some of these results are doubtful; see the notes after them.", "values": {"lines_allowed_by_symmetry": 21, "strongest_line_cm-1": null, "strongest_line_percent_of_area": null, "strongest_line_efficiency_1e-9_per_cm_per_sr": null, "total_efficiency_1e-9_per_cm_per_sr": null, "lines": [{"frequency_cm-1": 87, "symmetry": "B2g", "kinetic_energy_and_motion": "Al 100%"}, {"frequency_cm-1": 110, "symmetry": "B1g", "kinetic_energy_and_motion": "Al 96%"}, {"frequency_cm-1": 135, "symmetry": "B3g", "kinetic_energy_and_motion": "Al 99%"}, {"frequency_cm-1": 151, "symmetry": "Ag", "kinetic_energy_and_motion": "Al 63%, Mn 37%"}, {"frequency_cm-1": 167, "symmetry": "B1g", "kinetic_energy_and_motion": "Al 95%"}, {"frequency_cm-1": 193, "symmetry": "B1g", "kinetic_energy_and_motion": "Al 55%, Mn 45%"}, {"frequency_cm-1": 196, "symmetry": "B2g", "kinetic_energy_and_motion": "Al 100%"}, {"frequency_cm-1": 215, "symmetry": "B3g", "kinetic_energy_and_motion": "Al 93%"}, {"frequency_cm-1": 248, "symmetry": "B1g", "kinetic_energy_and_motion": "Al 70%, Mn 30%"}, {"frequency_cm-1": 252, "symmetry": "Ag", "kinetic_energy_and_motion": "Al 100%"}, {"frequency_cm-1": 270, "symmetry": "B3g", "kinetic_energy_and_motion": "Mn 88%"}, {"frequency_cm-1": 272, "symmetry": "Ag", "kinetic_energy_and_motion": "Al 63%, Mn 37%"}, {"frequency_cm-1": 279, "symmetry": "B2g", "kinetic_energy_and_motion": "Al 100%"}, {"frequency_cm-1": 287, "symmetry": "B1g", "kinetic_energy_and_motion": "Al 98%"}, {"frequency_cm-1": 294, "symmetry": "B2g", "kinetic_energy_and_motion": "Al 100%"}, {"frequency_cm-1": 331, "symmetry": "Ag", "kinetic_energy_and_motion": "Al 86%"}, {"frequency_cm-1": 349, "symmetry": "B1g", "kinetic_energy_and_motion": "Al 87%"}, {"frequency_cm-1": 355, "symmetry": "B3g", "kinetic_energy_and_motion": "Al 99%"}, {"frequency_cm-1": 377, "symmetry": "Ag", "kinetic_energy_and_motion": "Al 94%"}, {"frequency_cm-1": 427, "symmetry": "B3g", "kinetic_energy_and_motion": "Al 96%"}, {"frequency_cm-1": 449, "symmetry": "Ag", "kinetic_energy_and_motion": "Al 95%"}], "optical_modes_by_where_symmetry_allows_them": {"Raman": "6Ag + 6B1g + 4B2g + 5B3g", "infrared": "5B1u + 6B2u + 4B3u", "neither Raman nor infrared": "3Au"}}, "structure": {"cell": {"a": 7.502, "b": 6.427, "c": 8.816}, "sites": [["Mn", "4c", 0, 0.0382, 0.25], ["Al", "8e", 0.1748, 0, 0], ["Al", "8f", 0, 0.3582, 0.1001], ["Al", "8g", 0.1834, 0.711, 0.25]], "relaxed_in": "r²SCAN", "starting_structure": "a calculated one from the Materials Project"}, "ground_state": {"method": "r²SCAN", "program": "dft", "energy_above_hull_meV_per_atom": 16, "magnetic_order": "antiferromagnetic"}, "notes_on_the_results": {"notes": ["In r²SCAN the crystal has no gap, so any laser would be in resonance.", "A separate calculation of its harmonic spectrum, by frozen waves, found no imaginary mode at its own wavevectors."]}, "run_times": {"this_property": ["r²SCAN finite-difference Γ-point phonons with their ground state (14 atoms, 500 k-points, spin-polarised): 21 min on 16 vCPUs (AMD EPYC)."]}}